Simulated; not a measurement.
{"formula": "Li7NbN4", "space_group": "P4_2/nmc", "property": "spin–orbit splittings at the band edges", "method": {"name": "r²SCAN with spin–orbit coupling", "program": "dft", "known_error": "In our tests on 11 semiconductors with no atom heavier than tellurium, r²SCAN's split-off energies were typically 5% under the measured ones (in Carrier and Wei, arXiv:cond-mat/0403409), while its gaps are usually too narrow, and its spin splittings have had only one test against measurement (Sakano et al., arXiv:1205.3005)."}, "notes": ["The bands, and so the gap, were made self-consistent with spin–orbit coupling, with no atom moved.", "The crystal has an inversion, which with time reversal keeps every level twofold, so no band's spins are split.", "Coordinates of k are in the reciprocal axes of the conventional cell.", "The remaining notes are on the crystal's structure and ground state.", "The gap in r²SCAN is typically 20 to 30% too narrow, by our tests."], "caution": "The crystal's structure or ground state is in some doubt; see the notes after the results.", "structure": {"origin_choice": 2, "cell": {"a": 6.898, "c": 4.968}, "sites": [["Li", "2a", 0.75, 0.25, 0.75], ["Li", "4d", 0.25, 0.25, 0.1958], ["Li", "8f", 0.0185, 0.9815, 0.25], ["Nb", "2b", 0.75, 0.25, 0.25], ["N", "8g", 0.25, 0.5174, 0.9757]], "relaxed_in": "r²SCAN", "starting_structure": "a guess, made by putting other elements into another crystal's structure, and relaxing or resizing it with learned potentials"}, "values": {"r²SCAN_gap_without_the_coupling_eV": 3.39, "r²SCAN_gap_with_the_coupling_eV": 3.39, "valence_top_at": "Γ", "conduction_bottom_at": "near k = (0, 0, 0.13)", "valence_spin_splitting_meV": 0, "valence_spin_splitting_coefficient_α_eV_Å": 0, "conduction_spin_splitting_meV": 0, "conduction_spin_splitting_coefficient_α_eV_Å": 0}, "ground_state": {"method": "r²SCAN", "program": "dft", "energy_above_hull_meV_per_atom": 19, "magnetic_order": "none"}, "notes_on_the_results": {"notes": ["Without the coupling, neither edge is a threefold level that lies clear of the other bands, so no split-off energy is given.", "The remaining notes are on the crystal's structure and ground state.", "The crystal lies 19 meV per atom above another structure of this formula, in space group Pa-3."]}, "run_times": {"this_property": ["r²SCAN+SOC single point with band energies (24 atoms, 48 k-points, with a search for the band edges over many further k-points): 5 s on 16 vCPUs (AMD EPYC)."]}}